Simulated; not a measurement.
{"formula": "Ti3Al5", "space_group": "I4/mmm", "property": "orbital make-up of the electronic states", "method": {"name": "r²SCAN, with Löwdin's projections of the states", "program": "our DFT code", "known_error": "In our tests on 61 crystals, our DFT code and VASP agreed within 0.05 eV on a centre and 1 point on a share nine times in ten, but another choice of orbitals often changes a share by 10 to 60% of itself, and typically moves a centre by 0.1 eV, or by 0.3 for an early metal's d and 0.7 for a metal's p."}, "notes": ["Our DFT code projects the states on free atoms' orbitals, made orthogonal by Löwdin's method, and our own script averages over energy, so counts and shares are approximate.", "A shell's centre is the mean energy of the middle 80% of its filled states, over all its element's atoms, and its marks are the means around their 10% and 90% points. Its count includes its share of the bonds, so a formally empty shell has one too.", "Energies are from the Fermi level, and states are counted down to −17 eV. A shell may have gaps between its marks, so its centre is a mean and needn't be a level. Weight in a distant band can pull a mark far out, and the centre too.", "Densities of states are of both spins, and are converged to about 5%, except beside narrow peaks and in dips. Those at the Fermi level are averaged over about 0.1 eV, so beside a steep edge they take in its tail.", "The rest of the states lies in shells that aren't named, such as most elements' outer s, or in no orbital, as between the atoms. Most metals' empty p shells aren't projected on, so their neighbours' counts and shares take in part of that weight."], "structure": {"cell": {"a": 3.928, "c": 16.369}, "sites": [["Ti", "2a", 0, 0, 0], ["Ti", "4e", 0, 0, 0.2432], ["Al", "2b", 0, 0, 0.5], ["Al", "8g", 0, 0.5, 0.1257]], "relaxed_in": "r²SCAN", "starting_structure": "a calculated one from the Alexandria database"}, "values": {"filled_shells": {"Ti 3d": {"electrons_per_atom": 3.1, "centre_eV": -1.58, "lower_mark_eV": -4.2, "upper_mark_eV": -0.3}, "Al 3p": {"electrons_per_atom": 2.3, "centre_eV": -3.58, "lower_mark_eV": -7.6, "upper_mark_eV": -1.1}}, "states_at_the_fermi_level_per_eV_per_atom": 0.53, "mean_states_per_eV_per_atom_in_ranges_from_the_fermi_level": {"−1.5 to 0 eV": 0.61, "−0.3 to 0 eV": 0.54, "0 to 0.3 eV": 0.53, "0 to 1.5 eV": 0.61}, "shares_at_the_fermi_level_percent": {"Ti 3d": 75, "Al 3p": 17, "the rest": 8}, "states_at_the_fermi_level_per_eV_per_atom_of_its_element": {"Ti 3d": 1.06, "Al 3p": 0.15}}, "ground_state": {"method": "r²SCAN", "program": "our DFT code", "energy_above_hull_meV_per_atom": 8, "magnetic_order": "none"}, "notes_on_the_results": {"notes": ["Within 1.5 eV of the Fermi level the density of states, per eV and atom and averaged over about 0.1 eV, is highest (1.22) at the upper end of that range. Within 1.5 eV of the Fermi level it is lowest (0.44) at +0.80 eV."]}, "run_times": {"this_property": ["Our DFT code, r²SCAN single point with density of states (8 atoms, 9×9×9 k-mesh, 17×17×17 k-mesh for the density of states): 12 s on 16 vCPUs (AMD EPYC)."]}}